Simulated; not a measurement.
{"series": "the vacancy at site 192 in a stack of nitrided SiO₂ on Si(110), and in stacks of the same bonding, by the channel's share of Ge", "what_changes": "the channel's share of Ge", "about": "These values are gathered from the members' own records, and the series may have further members that aren't given here. A pair of members is compared in the methods that have both. The methods disagree on it if two put it in opposite orders, each by more than any stated margin, and it's otherwise too close to tell if one is within that margin. Signs are counted likewise. A percentage is null where the mean size is within the margin. Agreement between methods doesn't show that they're right.", "quantities": [{"quantity": "the level +2/+1, in eV over the valence edge that each member names", "methods_and_checks": ["Plane-wave PAW DFT, with waves that fade out about a cutoff of 510 eV and end at 561, the one k-point (¼, ¼, ¼) and 0.01 eV of Gaussian smearing. The meta-GGA r²SCAN and the screened hybrid HSE06 each relaxed all the atoms, at a fixed lattice. Each cell is a periodic stack of 200 to 350 atoms or so, and a charge's images are corrected for in a model of layered dielectrics. Each charge has the lowest form that a search found near that site with the charge kept at the defect. Where a level lies outside the stack's gap, one of its charges is only metastable, and may lie several eV over a form that gives its carrier to the bands. A layer's band edges are calculated apart, in the same functional on a k-mesh, and lined up by the potential at its inner atoms. They are the bulk material's, and lack a thin layer's confinement, though a monolayer's are those of the lone sheet. A crystal's have r²SCAN's shift from spin–orbit coupling, which nothing else has, and a glass's lie in the tails of its bands. Against 10 measured levels of dangling bonds at Si and SiC under SiO₂, HSE06 was 0.58 eV off on average (28% of the gap). That failed our check, as it did no better between like cases than predicting no change. On Si its +1/0 levels were on average 0.31 eV too low (28%), and its 0/−1 levels 0.13 eV too high (12%). On SiC those of a C adatom over a second-layer C, which may not be the measured centre, were 2.01 eV too high (62%). Against 46 measured levels of main-group defects in bulk crystals, placed in the middle of such stacks' channels, HSE06 gave a value for 43, and was 0.13 eV off on average (7% of the gap). That missed our marks, but beat predicting no change between like cases. Against 24 measured levels of transition metals placed likewise, HSE06 was 0.18 eV off on average (13% of the gap). That passed our check. Against 9 measured levels in insulators, which are less surely assigned, HSE06 gave a value for 7, and was 0.54 eV off on average (8% of the insulator's calculated gap), mostly too low. That missed our marks, but beat predicting no change between like cases. Against 36 measured valence offsets at insulators, HSE06 was 0.73 eV off on average (36% of their size), mostly too low. That missed our marks, but beat predicting no change between like cases. HSE06's isotropic hyperfine couplings were a median of 22% from 9 measured ones. That missed our marks, but beat predicting no change between like cases."], "members": [{"member": "0%: a vacancy of O, 3.4 Å into the amorphous SiO₂ from interface 1, Si(110) under nitrided SiO₂ (at O192, which was bonded to two Si), from the valence edge of Si", "note": "In HSE06 these two charges are never the lowest together.", "HSE06": 0.05, "HISS": 0.21, "TASK": -0.23, "r²SCAN": -0.28}, {"member": "25%: a vacancy of O, 3.4 Å into the amorphous SiO₂ from interface 1, strained Si₀.₇₅Ge₀.₂₅(110) under nitrided SiO₂ (at O192, which was bonded to two Si), from the valence edge of Si₀.₇₅Ge₀.₂₅", "note": "In HSE06 these two charges are never the lowest together.", "HSE06": -0.2, "HISS": -0.06, "TASK": -0.4, "r²SCAN": -0.5}], "agreement": {"margin": 0.05, "HISS against HSE06": {"on_each_member's_sign": {"agree": 1, "disagree": 0, "too_close_to_tell": 1}, "on_each_pair's_order": {"agree": 1, "disagree": 0}, "mean_difference": 0.15, "mean_absolute_difference_as_percent_of_the_mean_size": 120.0, "mean_absolute_difference_in_changes_between_members_as_percent_of_their_mean_size": 8.0}, "TASK against HSE06": {"on_each_member's_sign": {"agree": 1, "disagree": 0, "too_close_to_tell": 1}, "on_each_pair's_order": {"agree": 1, "disagree": 0}, "mean_difference": -0.24, "mean_absolute_difference_as_percent_of_the_mean_size": 192.0, "mean_absolute_difference_in_changes_between_members_as_percent_of_their_mean_size": 32.0}, "r²SCAN against HSE06": {"on_each_member's_sign": {"agree": 1, "disagree": 0, "too_close_to_tell": 1}, "on_each_pair's_order": {"agree": 1, "disagree": 0}, "mean_difference": -0.315, "mean_absolute_difference_as_percent_of_the_mean_size": 252.0, "mean_absolute_difference_in_changes_between_members_as_percent_of_their_mean_size": 12.0}}}, {"quantity": "the level +2/0, in eV over the valence edge that each member names", "methods_and_checks": ["Plane-wave PAW DFT, with waves that fade out about a cutoff of 510 eV and end at 561, the one k-point (¼, ¼, ¼) and 0.01 eV of Gaussian smearing. The meta-GGA r²SCAN and the screened hybrid HSE06 each relaxed all the atoms, at a fixed lattice. Each cell is a periodic stack of 200 to 350 atoms or so, and a charge's images are corrected for in a model of layered dielectrics. Each charge has the lowest form that a search found near that site with the charge kept at the defect. Where a level lies outside the stack's gap, one of its charges is only metastable, and may lie several eV over a form that gives its carrier to the bands. A layer's band edges are calculated apart, in the same functional on a k-mesh, and lined up by the potential at its inner atoms. They are the bulk material's, and lack a thin layer's confinement, though a monolayer's are those of the lone sheet. A crystal's have r²SCAN's shift from spin–orbit coupling, which nothing else has, and a glass's lie in the tails of its bands. Against 10 measured levels of dangling bonds at Si and SiC under SiO₂, HSE06 was 0.58 eV off on average (28% of the gap). That failed our check, as it did no better between like cases than predicting no change. On Si its +1/0 levels were on average 0.31 eV too low (28%), and its 0/−1 levels 0.13 eV too high (12%). On SiC those of a C adatom over a second-layer C, which may not be the measured centre, were 2.01 eV too high (62%). Against 46 measured levels of main-group defects in bulk crystals, placed in the middle of such stacks' channels, HSE06 gave a value for 43, and was 0.13 eV off on average (7% of the gap). That missed our marks, but beat predicting no change between like cases. Against 24 measured levels of transition metals placed likewise, HSE06 was 0.18 eV off on average (13% of the gap). That passed our check. Against 9 measured levels in insulators, which are less surely assigned, HSE06 gave a value for 7, and was 0.54 eV off on average (8% of the insulator's calculated gap), mostly too low. That missed our marks, but beat predicting no change between like cases. Against 36 measured valence offsets at insulators, HSE06 was 0.73 eV off on average (36% of their size), mostly too low. That missed our marks, but beat predicting no change between like cases. HSE06's isotropic hyperfine couplings were a median of 22% from 9 measured ones. That missed our marks, but beat predicting no change between like cases."], "members": [{"member": "0%: a vacancy of O, 3.4 Å into the amorphous SiO₂ from interface 1, Si(110) under nitrided SiO₂ (at O192, which was bonded to two Si), from the valence edge of Si", "HSE06": -0.7, "HISS": -0.53, "TASK": -1.0, "r²SCAN": -1.03}, {"member": "25%: a vacancy of O, 3.4 Å into the amorphous SiO₂ from interface 1, strained Si₀.₇₅Ge₀.₂₅(110) under nitrided SiO₂ (at O192, which was bonded to two Si), from the valence edge of Si₀.₇₅Ge₀.₂₅", "HSE06": -0.97, "HISS": -0.81, "TASK": -1.23, "r²SCAN": -1.27}], "agreement": {"margin": 0.05, "HISS against HSE06": {"on_each_member's_sign": {"agree": 2, "disagree": 0}, "on_each_pair's_order": {"agree": 1, "disagree": 0}, "mean_difference": 0.165, "mean_absolute_difference_as_percent_of_the_mean_size": 19.8, "mean_absolute_difference_in_changes_between_members_as_percent_of_their_mean_size": 3.7}, "TASK against HSE06": {"on_each_member's_sign": {"agree": 2, "disagree": 0}, "on_each_pair's_order": {"agree": 1, "disagree": 0}, "mean_difference": -0.28, "mean_absolute_difference_as_percent_of_the_mean_size": 33.5, "mean_absolute_difference_in_changes_between_members_as_percent_of_their_mean_size": 14.8}, "r²SCAN against HSE06": {"on_each_member's_sign": {"agree": 2, "disagree": 0}, "on_each_pair's_order": {"agree": 1, "disagree": 0}, "mean_difference": -0.315, "mean_absolute_difference_as_percent_of_the_mean_size": 37.7, "mean_absolute_difference_in_changes_between_members_as_percent_of_their_mean_size": 11.1}}}, {"quantity": "the level +1/0, in eV over the valence edge that each member names", "methods_and_checks": ["Plane-wave PAW DFT, with waves that fade out about a cutoff of 510 eV and end at 561, the one k-point (¼, ¼, ¼) and 0.01 eV of Gaussian smearing. The meta-GGA r²SCAN and the screened hybrid HSE06 each relaxed all the atoms, at a fixed lattice. Each cell is a periodic stack of 200 to 350 atoms or so, and a charge's images are corrected for in a model of layered dielectrics. Each charge has the lowest form that a search found near that site with the charge kept at the defect. Where a level lies outside the stack's gap, one of its charges is only metastable, and may lie several eV over a form that gives its carrier to the bands. A layer's band edges are calculated apart, in the same functional on a k-mesh, and lined up by the potential at its inner atoms. They are the bulk material's, and lack a thin layer's confinement, though a monolayer's are those of the lone sheet. A crystal's have r²SCAN's shift from spin–orbit coupling, which nothing else has, and a glass's lie in the tails of its bands. Against 10 measured levels of dangling bonds at Si and SiC under SiO₂, HSE06 was 0.58 eV off on average (28% of the gap). That failed our check, as it did no better between like cases than predicting no change. On Si its +1/0 levels were on average 0.31 eV too low (28%), and its 0/−1 levels 0.13 eV too high (12%). On SiC those of a C adatom over a second-layer C, which may not be the measured centre, were 2.01 eV too high (62%). Against 46 measured levels of main-group defects in bulk crystals, placed in the middle of such stacks' channels, HSE06 gave a value for 43, and was 0.13 eV off on average (7% of the gap). That missed our marks, but beat predicting no change between like cases. Against 24 measured levels of transition metals placed likewise, HSE06 was 0.18 eV off on average (13% of the gap). That passed our check. Against 9 measured levels in insulators, which are less surely assigned, HSE06 gave a value for 7, and was 0.54 eV off on average (8% of the insulator's calculated gap), mostly too low. That missed our marks, but beat predicting no change between like cases. Against 36 measured valence offsets at insulators, HSE06 was 0.73 eV off on average (36% of their size), mostly too low. That missed our marks, but beat predicting no change between like cases. HSE06's isotropic hyperfine couplings were a median of 22% from 9 measured ones. That missed our marks, but beat predicting no change between like cases."], "members": [{"member": "0%: a vacancy of O, 3.4 Å into the amorphous SiO₂ from interface 1, Si(110) under nitrided SiO₂ (at O192, which was bonded to two Si), from the valence edge of Si", "note": "In HSE06 these two charges are never the lowest together.", "HSE06": -1.45, "HISS": -1.27, "TASK": -1.76, "r²SCAN": -1.78}, {"member": "25%: a vacancy of O, 3.4 Å into the amorphous SiO₂ from interface 1, strained Si₀.₇₅Ge₀.₂₅(110) under nitrided SiO₂ (at O192, which was bonded to two Si), from the valence edge of Si₀.₇₅Ge₀.₂₅", "note": "In HSE06 these two charges are never the lowest together.", "HSE06": -1.74, "HISS": -1.56, "TASK": -2.05, "r²SCAN": -2.04}], "agreement": {"margin": 0.05, "HISS against HSE06": {"on_each_member's_sign": {"agree": 2, "disagree": 0}, "on_each_pair's_order": {"agree": 1, "disagree": 0}, "mean_difference": 0.18, "mean_absolute_difference_as_percent_of_the_mean_size": 11.3, "mean_absolute_difference_in_changes_between_members_as_percent_of_their_mean_size": 0.0}, "TASK against HSE06": {"on_each_member's_sign": {"agree": 2, "disagree": 0}, "on_each_pair's_order": {"agree": 1, "disagree": 0}, "mean_difference": -0.31, "mean_absolute_difference_as_percent_of_the_mean_size": 19.4, "mean_absolute_difference_in_changes_between_members_as_percent_of_their_mean_size": 0.0}, "r²SCAN against HSE06": {"on_each_member's_sign": {"agree": 2, "disagree": 0}, "on_each_pair's_order": {"agree": 1, "disagree": 0}, "mean_difference": -0.315, "mean_absolute_difference_as_percent_of_the_mean_size": 19.7, "mean_absolute_difference_in_changes_between_members_as_percent_of_their_mean_size": 10.3}}}, {"quantity": "the formation energy of charge +2, in eV, with atoms exchanged with their elements and the Fermi level at the valence edge that each member names", "methods_and_checks": ["Plane-wave PAW DFT, with waves that fade out about a cutoff of 510 eV and end at 561, the one k-point (¼, ¼, ¼) and 0.01 eV of Gaussian smearing. The meta-GGA r²SCAN and the screened hybrid HSE06 each relaxed all the atoms, at a fixed lattice. Each cell is a periodic stack of 200 to 350 atoms or so, and a charge's images are corrected for in a model of layered dielectrics. Each charge has the lowest form that a search found near that site with the charge kept at the defect. Where a level lies outside the stack's gap, one of its charges is only metastable, and may lie several eV over a form that gives its carrier to the bands. A layer's band edges are calculated apart, in the same functional on a k-mesh, and lined up by the potential at its inner atoms. They are the bulk material's, and lack a thin layer's confinement, though a monolayer's are those of the lone sheet. A crystal's have r²SCAN's shift from spin–orbit coupling, which nothing else has, and a glass's lie in the tails of its bands. Against 10 measured levels of dangling bonds at Si and SiC under SiO₂, HSE06 was 0.58 eV off on average (28% of the gap). That failed our check, as it did no better between like cases than predicting no change. On Si its +1/0 levels were on average 0.31 eV too low (28%), and its 0/−1 levels 0.13 eV too high (12%). On SiC those of a C adatom over a second-layer C, which may not be the measured centre, were 2.01 eV too high (62%). Against 46 measured levels of main-group defects in bulk crystals, placed in the middle of such stacks' channels, HSE06 gave a value for 43, and was 0.13 eV off on average (7% of the gap). That missed our marks, but beat predicting no change between like cases. Against 24 measured levels of transition metals placed likewise, HSE06 was 0.18 eV off on average (13% of the gap). That passed our check. Against 9 measured levels in insulators, which are less surely assigned, HSE06 gave a value for 7, and was 0.54 eV off on average (8% of the insulator's calculated gap), mostly too low. That missed our marks, but beat predicting no change between like cases. Against 36 measured valence offsets at insulators, HSE06 was 0.73 eV off on average (36% of their size), mostly too low. That missed our marks, but beat predicting no change between like cases. HSE06's isotropic hyperfine couplings were a median of 22% from 9 measured ones. That missed our marks, but beat predicting no change between like cases."], "members": [{"member": "0%: a vacancy of O, 3.4 Å into the amorphous SiO₂ from interface 1, Si(110) under nitrided SiO₂ (at O192, which was bonded to two Si), from the valence edge of Si", "HSE06": 6.95, "HISS": 7.08, "r²SCAN": 7.73}, {"member": "25%: a vacancy of O, 3.4 Å into the amorphous SiO₂ from interface 1, strained Si₀.₇₅Ge₀.₂₅(110) under nitrided SiO₂ (at O192, which was bonded to two Si), from the valence edge of Si₀.₇₅Ge₀.₂₅", "HSE06": 7.48, "HISS": 7.66, "r²SCAN": 8.21}], "agreement": {"margin": 0.05, "all methods": {"on_each_member's_sign": {"agree": 2, "disagree": 0}, "on_each_pair's_order": {"agree": 1, "disagree": 0}}, "HISS against HSE06": {"on_each_member's_sign": {"agree": 2, "disagree": 0}, "on_each_pair's_order": {"agree": 1, "disagree": 0}, "mean_difference": 0.155, "mean_absolute_difference_as_percent_of_the_mean_size": 2.1, "mean_absolute_difference_in_changes_between_members_as_percent_of_their_mean_size": 9.4}, "r²SCAN against HSE06": {"on_each_member's_sign": {"agree": 2, "disagree": 0}, "on_each_pair's_order": {"agree": 1, "disagree": 0}, "mean_difference": 0.755, "mean_absolute_difference_as_percent_of_the_mean_size": 10.5, "mean_absolute_difference_in_changes_between_members_as_percent_of_their_mean_size": 9.4}}}, {"quantity": "the formation energy of charge +1, in eV, with atoms exchanged with their elements and the Fermi level at the valence edge that each member names", "methods_and_checks": ["Plane-wave PAW DFT, with waves that fade out about a cutoff of 510 eV and end at 561, the one k-point (¼, ¼, ¼) and 0.01 eV of Gaussian smearing. The meta-GGA r²SCAN and the screened hybrid HSE06 each relaxed all the atoms, at a fixed lattice. Each cell is a periodic stack of 200 to 350 atoms or so, and a charge's images are corrected for in a model of layered dielectrics. Each charge has the lowest form that a search found near that site with the charge kept at the defect. Where a level lies outside the stack's gap, one of its charges is only metastable, and may lie several eV over a form that gives its carrier to the bands. A layer's band edges are calculated apart, in the same functional on a k-mesh, and lined up by the potential at its inner atoms. They are the bulk material's, and lack a thin layer's confinement, though a monolayer's are those of the lone sheet. A crystal's have r²SCAN's shift from spin–orbit coupling, which nothing else has, and a glass's lie in the tails of its bands. Against 10 measured levels of dangling bonds at Si and SiC under SiO₂, HSE06 was 0.58 eV off on average (28% of the gap). That failed our check, as it did no better between like cases than predicting no change. On Si its +1/0 levels were on average 0.31 eV too low (28%), and its 0/−1 levels 0.13 eV too high (12%). On SiC those of a C adatom over a second-layer C, which may not be the measured centre, were 2.01 eV too high (62%). Against 46 measured levels of main-group defects in bulk crystals, placed in the middle of such stacks' channels, HSE06 gave a value for 43, and was 0.13 eV off on average (7% of the gap). That missed our marks, but beat predicting no change between like cases. Against 24 measured levels of transition metals placed likewise, HSE06 was 0.18 eV off on average (13% of the gap). That passed our check. Against 9 measured levels in insulators, which are less surely assigned, HSE06 gave a value for 7, and was 0.54 eV off on average (8% of the insulator's calculated gap), mostly too low. That missed our marks, but beat predicting no change between like cases. Against 36 measured valence offsets at insulators, HSE06 was 0.73 eV off on average (36% of their size), mostly too low. That missed our marks, but beat predicting no change between like cases. HSE06's isotropic hyperfine couplings were a median of 22% from 9 measured ones. That missed our marks, but beat predicting no change between like cases."], "members": [{"member": "0%: a vacancy of O, 3.4 Å into the amorphous SiO₂ from interface 1, Si(110) under nitrided SiO₂ (at O192, which was bonded to two Si), from the valence edge of Si", "HSE06": 7.0, "HISS": 7.3, "r²SCAN": 7.44}, {"member": "25%: a vacancy of O, 3.4 Å into the amorphous SiO₂ from interface 1, strained Si₀.₇₅Ge₀.₂₅(110) under nitrided SiO₂ (at O192, which was bonded to two Si), from the valence edge of Si₀.₇₅Ge₀.₂₅", "HSE06": 7.29, "HISS": 7.6, "r²SCAN": 7.7}], "agreement": {"margin": 0.05, "all methods": {"on_each_member's_sign": {"agree": 2, "disagree": 0}, "on_each_pair's_order": {"agree": 1, "disagree": 0}}, "HISS against HSE06": {"on_each_member's_sign": {"agree": 2, "disagree": 0}, "on_each_pair's_order": {"agree": 1, "disagree": 0}, "mean_difference": 0.305, "mean_absolute_difference_as_percent_of_the_mean_size": 4.3, "mean_absolute_difference_in_changes_between_members_as_percent_of_their_mean_size": 3.4}, "r²SCAN against HSE06": {"on_each_member's_sign": {"agree": 2, "disagree": 0}, "on_each_pair's_order": {"agree": 1, "disagree": 0}, "mean_difference": 0.425, "mean_absolute_difference_as_percent_of_the_mean_size": 5.9, "mean_absolute_difference_in_changes_between_members_as_percent_of_their_mean_size": 10.3}}}, {"quantity": "the formation energy of charge 0, in eV, with atoms exchanged with their elements", "methods_and_checks": ["Plane-wave PAW DFT, with waves that fade out about a cutoff of 510 eV and end at 561, the one k-point (¼, ¼, ¼) and 0.01 eV of Gaussian smearing. The meta-GGA r²SCAN and the screened hybrid HSE06 each relaxed all the atoms, at a fixed lattice. Each cell is a periodic stack of 200 to 350 atoms or so, and a charge's images are corrected for in a model of layered dielectrics. Each charge has the lowest form that a search found near that site with the charge kept at the defect. Where a level lies outside the stack's gap, one of its charges is only metastable, and may lie several eV over a form that gives its carrier to the bands. A layer's band edges are calculated apart, in the same functional on a k-mesh, and lined up by the potential at its inner atoms. They are the bulk material's, and lack a thin layer's confinement, though a monolayer's are those of the lone sheet. A crystal's have r²SCAN's shift from spin–orbit coupling, which nothing else has, and a glass's lie in the tails of its bands. Against 10 measured levels of dangling bonds at Si and SiC under SiO₂, HSE06 was 0.58 eV off on average (28% of the gap). That failed our check, as it did no better between like cases than predicting no change. On Si its +1/0 levels were on average 0.31 eV too low (28%), and its 0/−1 levels 0.13 eV too high (12%). On SiC those of a C adatom over a second-layer C, which may not be the measured centre, were 2.01 eV too high (62%). Against 46 measured levels of main-group defects in bulk crystals, placed in the middle of such stacks' channels, HSE06 gave a value for 43, and was 0.13 eV off on average (7% of the gap). That missed our marks, but beat predicting no change between like cases. Against 24 measured levels of transition metals placed likewise, HSE06 was 0.18 eV off on average (13% of the gap). That passed our check. Against 9 measured levels in insulators, which are less surely assigned, HSE06 gave a value for 7, and was 0.54 eV off on average (8% of the insulator's calculated gap), mostly too low. That missed our marks, but beat predicting no change between like cases. Against 36 measured valence offsets at insulators, HSE06 was 0.73 eV off on average (36% of their size), mostly too low. That missed our marks, but beat predicting no change between like cases. HSE06's isotropic hyperfine couplings were a median of 22% from 9 measured ones. That missed our marks, but beat predicting no change between like cases."], "members": [{"member": "0%: a vacancy of O, 3.4 Å into the amorphous SiO₂ from interface 1, Si(110) under nitrided SiO₂ (at O192, which was bonded to two Si), from the valence edge of Si", "HSE06": 5.55, "HISS": 6.03, "r²SCAN": 5.66}, {"member": "25%: a vacancy of O, 3.4 Å into the amorphous SiO₂ from interface 1, strained Si₀.₇₅Ge₀.₂₅(110) under nitrided SiO₂ (at O192, which was bonded to two Si), from the valence edge of Si₀.₇₅Ge₀.₂₅", "HSE06": 5.54, "HISS": 6.04, "r²SCAN": 5.67}], "agreement": {"margin": 0.05, "all methods": {"on_each_member's_sign": {"agree": 2, "disagree": 0}, "on_each_pair's_order": {"agree": 0, "disagree": 0, "too_close_to_tell": 1}}, "HISS against HSE06": {"on_each_member's_sign": {"agree": 2, "disagree": 0}, "on_each_pair's_order": {"agree": 0, "disagree": 0, "too_close_to_tell": 1}, "mean_difference": 0.49, "mean_absolute_difference_as_percent_of_the_mean_size": 8.8, "mean_absolute_difference_in_changes_between_members_as_percent_of_their_mean_size": null}, "r²SCAN against HSE06": {"on_each_member's_sign": {"agree": 2, "disagree": 0}, "on_each_pair's_order": {"agree": 0, "disagree": 0, "too_close_to_tell": 1}, "mean_difference": 0.12, "mean_absolute_difference_as_percent_of_the_mean_size": 2.2, "mean_absolute_difference_in_changes_between_members_as_percent_of_their_mean_size": null}}}]}